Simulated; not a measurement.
{"formula": "Ag4MgO6", "space_group": "R-3m", "property": "electric field gradients and quadrupole couplings", "method": {"name": "r²SCAN", "program": "dft", "known_error": "In our tests on 74 crystals, 83 quadrupole couplings of various elements lay typically 10% from the measured ones, and within 25% four times in five, though small ones can be far off."}, "notes": ["The gradients are for atoms at rest. Vzz is the tensor's principal value of largest size. A coupling is the size of eQVzz/h, for the isotope's tabulated quadrupole moment Q (Stone, IAEA, INDC(NDS)-0833, 2021). A site's number counts its element's sites in the structure's order."], "caution": "The crystal's structure or ground state is in some doubt; see the notes after the results.", "structure": {"cell": {"a": 6.737, "c": 13.396}, "sites": [["Ag", "3a", 0, 0, 0], ["Ag", "9e", 0.5, 0, 0], ["Mg", "3b", 0, 0, 0.5], ["O", "18h", 0.1371, 0.8629, 0.6004]], "relaxed_in": "r²SCAN", "starting_structure": "a calculated one from the Materials Project"}, "values": {"sites": {"Ag1": {"Vzz_1e21_V_per_m2": 9.54, "asymmetry": 0.0}, "Ag2": {"Vzz_1e21_V_per_m2": 4.79, "asymmetry": 0.59}, "Mg": {"Vzz_1e21_V_per_m2": -0.8, "asymmetry": 0.0, "Vzz_axis": "along c", "isotope": "25Mg", "quadrupole_coupling_size_MHz": 3.83, "highest_NQR_line_MHz": 1.15}, "O": {"Vzz_1e21_V_per_m2": -12.1, "asymmetry": 0.58, "isotope": "17O", "quadrupole_coupling_size_MHz": 7.51, "highest_NQR_line_MHz": 2.13}}}, "ground_state": {"method": "r²SCAN", "program": "dft", "energy_above_hull_meV_per_atom": 88, "magnetic_order": "none"}, "notes_on_the_results": {"notes": ["The remaining notes are on the crystal's structure and ground state.", "In r²SCAN, a gap as narrow as this crystal's is often half the real one, or less."]}, "run_times": {"this_property": ["r²SCAN single point with electric field gradients (11 atoms, 7×7×7 k-mesh): 9 s on 4 vCPUs (AMD EPYC)."]}}